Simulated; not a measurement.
{"formula": "Sc2Co5InSi2", "space_group": "P4/mbm", "property": "relaxed structure and formation energy", "method": {"name": "r²SCAN", "program": "dft", "known_error": "On magnetic metals in our tests, it missed measured formation enthalpies by 0.08 eV per atom and volumes by 2% on average. Its competing phases and elements may have used any of our builds. Put on one zero, their energies agreed within 0.13 meV per atom in nine of ten, but about one magnetic run in fifty ended in another state."}, "notes": ["A learned potential took the relaxation's first steps, and DFT finished it. No distortion of lower symmetry was looked for, except any that an order of spins or orbitals brings, so the crystal may be unstable against one.", "The hull is built from a list of measured and predicted phases of these elements, in the same method. Most of those were relaxed by a learned potential and then loosely by DFT, which in a few left the potential's cell as it was.", "In our tests the cohesive energies of 22 transition metals missed by 0.4 eV per atom on average, and a compound carries its elements' errors in proportion.", "The states at the Fermi level are averaged over about 0.1 eV.", "A label such as Co1 counts that element's sites, in the structure's order.", "Our list of phases has no other structure of this formula, so none was compared.", "r²SCAN puts the magnetic metals Cr, Fe and Co too low in energy beside many of their compounds, so one that has been made can seem unstable, most of all where that element is among its competing phases. In our tests, the formation energies of CoSb, Co₂P, Zr₂Co, HfCo₂, FeGe, FeSi and Cr₃Si lay about 0.1 to 0.2 eV per atom above measured ones, but those of Pt's alloys with Cr or Fe (CrPt₃, FePt, FePt₃ and Fe₃Pt) lay about as far below.", "r²SCAN can give a metal moments that are too large, or that the real one lacks, and can choose the wrong order."], "caution": "Some of these results are doubtful; see the notes after them.", "structure": {"cell": {"a": 9.268, "c": 3.218}, "sites": [["Sc", "4g", 0.1763, 0.6763, 0], ["Co", "2c", 0, 0.5, 0.5], ["Co", "8j", 0.066, 0.2197, 0.5], ["In", "2a", 0, 0, 0], ["Si", "4g", 0.3812, 0.8812, 0]], "relaxed_in": "r²SCAN", "before_relaxation": {"source": "a calculated one from the Alexandria database", "space_group": "P4/mbm", "cell": {"a": 9.133, "c": 3.328}, "sites": [["Sc", "4g", 0.1769, 0.6769, 0], ["Co", "2c", 0, 0.5, 0.5], ["Co", "8j", 0.0681, 0.2204, 0.5], ["In", "2a", 0, 0, 0], ["Si", "4g", 0.3812, 0.8812, 0]]}}, "values": {"formation_energy_eV_per_atom": -0.395, "energy_above_hull_meV_per_atom": 100, "cohesive_energy_eV_per_atom": 4.74, "band_gap_eV": 0.0, "states_at_fermi_level_per_eV_per_atom": 0.37, "unenhanced_sommerfeld_coefficient_mJ_per_K2_per_mol_of_atoms": 0.88, "density_g_per_cm3": 6.68, "volume_Å3_per_atom": 13.82, "magnetic_order": "antiferromagnetic", "kind_of_order_is_decided_in_this_method": false, "net_moment_μB_per_formula_unit": 0.0, "dimensions_of_bonding": 3, "is_polar": false, "nearest_neighbours_Å": {"Co–Si": 2.24, "Co–In": 2.67, "Sc–Si": 2.69}, "neighbours": {"Sc": "3 Si (1 at 2.69 and 2 at 2.79 Å), 10 Co (2 at 2.82, 4 at 2.91 and 4 at 2.93 Å), 2 Sc at 3.22 Å and 2 In at 3.42 Å", "Co1": "4 Si at 2.24 Å, 4 Co at 2.67 Å and 4 Sc at 2.82 Å", "Co2": "2 Si at 2.25 Å (91° apart), 2 In at 2.67 Å, 2 Co at 2.67 and 2.81 Å and 4 Sc (2 at 2.91 and 2 at 2.93 Å)", "In": "8 Co at 2.67 Å, 2 In at 3.22 Å and 4 Sc at 3.42 Å", "Si": "6 Co (2 at 2.24 and 4 at 2.25 Å) and 3 Sc (1 at 2.69 and 2 at 2.79 Å)"}, "shortest_distances_of_other_pairs_Å": {"Si–Si": 3.12, "In–Si": 3.7}, "lowest_mixture_of_other_formulas": [{"formula": "Sc6Co16Si7", "space_group": "Fm-3m", "share_of_atoms": 0.773, "formation_energy_eV_per_atom": -0.541, "structure_is_from": "the Materials Project"}, {"formula": "ScIn3", "space_group": "Pm-3m", "share_of_atoms": 0.133, "formation_energy_eV_per_atom": -0.396, "structure_is_from": "the Materials Project"}, {"formula": "Co", "share_of_atoms": 0.06}, {"formula": "ScCo2Si2", "space_group": "I4/mmm", "share_of_atoms": 0.033, "formation_energy_eV_per_atom": -0.72, "structure_is_from": "the Materials Project"}], "energy_above_that_mixture_meV_per_atom": 100}, "notes_on_the_results": {"notes": ["The formation energy is relative to hcp Sc (ferromagnetic in r²SCAN, unlike the real metal; the moments lower that metal by about 40 meV per Sc atom), ferromagnetic fcc Co (lower in r²SCAN than its usual form), tetragonal In and diamond Si.", "The magnetic order is undecided, since the lowest states are too close to rank with confidence.", "In its magnetic order, a distortion strains the crystal by up to 1.0% and shifts atoms by up to 0.02 Å, which is averaged out in the structure that is given."]}, "run_times": {"relaxation_and_ground_state": ["The learned potential PET-OMat, first guess at the structure, which DFT may not use (20 atoms): 6 s on 4 vCPUs (Intel Xeon).", "r²SCAN single point, 3 runs (20 atoms): from 24 s (112 k-points, light settings) to 46 s (112 k-points, spin-polarised, light settings) on 4 vCPUs (Intel Xeon), summing to 1.8 min.", "r²SCAN single point, 41 runs (spin-polarised): from 12 s (20 atoms, 112 k-points, light settings) to 3.4 min (40 atoms, 81 k-points, light settings) on 16 vCPUs (Intel Xeon), summing to 36 min.", "r²SCAN relaxation, 8 runs: from 28 s (20 atoms, 144 k-points, 6 steps) to 3.4 min (20 atoms, 144 k-points, spin-polarised, 6 steps) on 16 vCPUs (Intel Xeon), summing to 17 min.", "r²SCAN single point with band energies (40 atoms, 162 k-points, bands at 104 k-points, spin-polarised): 4.5 min on 16 vCPUs (Intel Xeon).", "Together these used 15 vCPU-hours."]}}